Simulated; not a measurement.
{"formula": "Zr4BiSbAs2", "space_group": "P-6m2", "property": "Bader charges", "method": {"name": "r²SCAN, with Bader's analysis of the density", "program": "our DFT code", "known_error": "In our tests on over 100 crystals, our DFT code's and VASP's mean charges of an element differed by 0.01 e in the median, and by about 0.3 e at most, in perchlorates, where our DFT code's match a calculation with all the electrons."}, "notes": ["A Bader charge is not an oxidation state: in a salt it's usually smaller, and in an alloy it also counts how the atoms share the space.", "Our own script averages the atoms' charges, and gives any maximum of the density on a bond between two like atoms of a non-metal or metalloid to those atoms.", "Electrons between the atoms, as in an electride, count as an atom's unless the density has a maximum there.", "The values leave out spin–orbit coupling."], "values": {"mean_charges_e": {"Zr": 1.53, "Bi": -1.21, "Sb": -1.32, "As": -1.8}, "mean_basin_volumes_Å3": {"Zr": 15.5, "Bi": 34.2, "Sb": 32.8, "As": 26.6}}, "structure": {"cell": {"a": 3.95, "c": 13.48}, "sites": [["Zr", "2g", 0, 0, 0.3591], ["Zr", "2h", "1/3", "2/3", 0.1481], ["Bi", "1a", 0, 0, 0], ["Sb", "1d", "1/3", "2/3", 0.5], ["As", "2i", "2/3", "1/3", 0.2529]], "relaxed_in": "r²SCAN", "starting_structure": "a calculated one from the Open Quantum Materials Database"}, "ground_state": {"method": "r²SCAN", "program": "our DFT code", "energy_above_hull_meV_per_atom": 0, "magnetic_order": "none"}, "run_times": {"this_property": ["Our DFT code, r²SCAN single point with Bader charges (8 atoms, 676 k-points): 37 s on 4 vCPUs (AMD EPYC)."]}}